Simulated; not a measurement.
{"material": "amorphous Tb₂Ti₂O₇ on GaN", "family": "amorphous insulators on GaN and silicon carbide", "design": {"channel": "GaN", "host": "Tb", "guest": "Ti", "share": 0.5, "nitrogen": 0}, "what": "one cell of amorphous Tb₂Ti₂O₇", "formula": "Tb18Ti18O63", "method": "Quenched from the melt with the learned potential PET-MAD, which also gave the vibrations, and relaxed with its cell in r²SCAN (our DFT code). The gap with vibrations is from one snapshot, so its difference from the gap at rest is noisy. A gap is at Γ. It passes over one filled level for every 20 anions, and up to as many empty ones that are spread over fewer than ten atoms. The optical permittivity is from r²SCAN in VASP.", "check_against_measurements": {"summary": "Barriers for holes were compared with 18 photoemission values from three groups, mostly of simple oxides on GaN. A change of insulator within one group's values was 0.63 eV off, against 1.03 eV for predicting no change, but among the metal oxides alone it was hardly better than predicting no change. Barriers for electrons failed the same check (1.6 eV off, no better than no change), and oxynitrides, the interface's own dipole and the other properties are unchecked.", "properties": {"barrier for holes": {"bar": "missed, with an error in a change of 0.63 eV, where 0.5 was allowed and predicting no change gives 1.03", "least_change_taken_as_resolved": "0.65 eV"}}, "failed": {"barrier for electrons": "an error in a change of 1.63 eV, against a bar of 0.50 and 1.60 for predicting no change"}}, "known_limit": "Against 12 measured cases on GaN and SiC, ten of this method's conduction edges were within about 0.8 eV, as often high as low. MgO's was about 3 eV too low, and that of an oxide of Al and Ti 1.5 eV too high. So a change in the barrier for electrons between insulators was no better than predicting none. Where our DFT code holds a lanthanide's 4f shell in the core, it uses pslibrary's PAW files with an added f projector. That projector was set by agreement with VASP, so a repeat in VASP isn't wholly independent.", "caveats": ["The learned potential treated Tb as Y. DFT has Tb with its 4f shell in the core, so the edges leave out any 4f levels.", "By our own rule, a cell is partly crystallised if its cations' strongest Bragg peak is over half a perfect crystal's. Glassy ones have 0.15 to 0.4 of it, and some lie between.", "The hybrid's gaps of these glasses can miss those of real films by about 2 eV either way. Silica's is 9.9 eV against a measured 8.9 (Afanas'ev and Stesmans, 2000), and MgO's barriers on GaN are 2.3 eV for holes and 0.1 for electrons, against a measured 1.2 and 2.8 (Supardan and colleagues, 2019)."], "quench_ps": 14.4, "partly_crystallised": false, "density_g_cm3": 5.993, "optical_permittivity_zz": 4.253, "gap_ev": {"r2scan": 3.662, "hse06": 4.807, "dielectric_dependent_pbe0": 5.432, "dielectric_dependent_pbe0_with_vibrations": 5.324}, "cations": {"Tb": {"anions_around": 7.056, "median_bond_angstrom": 2.332}, "Ti": {"anions_around": 5.5, "median_bond_angstrom": 1.948}}, "largest_force_left_ev_angstrom": 0.069, "structure_from_learned_potential": {"lattice_angstrom": [[10.928, 0.0, 0.0], [0.0, 10.928, 0.0], [0.0, 0.0, 10.928]], "sites_fractional": [["O", 0.5368, 0.3809, 0.5816], ["Tb", 0.172, 0.9719, 0.6847], ["Tb", 0.4046, 0.1485, 0.9423], ["O", 0.5406, 0.7835, 0.7678], ["O", 0.2255, 0.6483, 0.5449], ["O", 0.0905, 0.5583, 0.8091], ["O", 0.4414, 0.5508, 0.1383], ["Tb", 0.4837, 0.6895, 0.9444], ["O", 0.9185, 0.281, 0.5543], ["O", 0.6917, 0.5939, 0.635], ["Ti", 0.0837, 0.2874, 0.5732], ["O", 0.7645, 0.4423, 0.4385], ["O", 0.3752, 0.1734, 0.5173], ["O", 0.73, 0.0138, 0.1106], ["O", 0.1771, 0.7975, 0.0464], ["Tb", 0.2904, 0.93, 0.1489], ["O", 0.7539, 0.9161, 0.7791], ["O", 0.5511, 0.0427, 0.8519], ["Ti", 0.9219, 0.8717, 0.804], ["O", 0.8749, 0.5654, 0.2461], ["O", 0.2392, 0.0817, 0.0285], ["Tb", 0.4606, 0.9987, 0.4414], ["O", 0.9187, 0.9527, 0.956], ["O", 0.8803, 0.0603, 0.4262], ["Ti", 0.5874, 0.1279, 0.1956], ["O", 0.6967, 0.2129, 0.5088], ["O", 0.2118, 0.263, 0.2187], ["O", 0.3104, 0.6478, 0.8592], ["Ti", 0.5349, 0.4143, 0.0512], ["Ti", 0.4576, 0.6656, 0.2746], ["Tb", 0.0665, 0.686, 0.187], ["Ti", 0.9916, 0.4855, 0.9534], ["O", 0.6007, 0.9891, 0.2957], ["O", 0.1066, 0.5145, 0.3119], ["O", 0.4422, 0.7906, 0.1197], ["O", 0.825, 0.4787, 0.9867], ["O", 0.7207, 0.8204, 0.5491], ["Tb", 0.7407, 0.3807, 0.6371], ["O", 0.7165, 0.2227, 0.2687], ["O", 0.0849, 0.1863, 0.7073], ["O", 0.2957, 0.6231, 0.3239], ["Ti", 0.5929, 0.8717, 0.1491], ["Tb", 0.2624, 0.4535, 0.1737], ["O", 0.8711, 0.7188, 0.7453], ["Ti", 0.8903, 0.9562, 0.12], ["Ti", 0.2925, 0.2118, 0.3509], ["Tb", 0.8223, 0.3415, 0.133], ["O", 0.9604, 0.9768, 0.6862], ["Ti", 0.9396, 0.4846, 0.3793], ["Ti", 0.1594, 0.6953, 0.9151], ["O", 0.1622, 0.8329, 0.2971], ["Tb", 0.7792, 0.6446, 0.0869], ["O", 0.2817, 0.0442, 0.3248], ["O", 0.9729, 0.6579, 0.0005], ["Ti", 0.8302, 0.2179, 0.4065], ["Ti", 0.397, 0.3033, 0.6188], ["O", 0.3358, 0.894, 0.5699], ["O", 0.0646, 0.4598, 0.5221], ["O", 0.5743, 0.5137, 0.9302], ["O", 0.9052, 0.4021, 0.7765], ["Ti", 0.2569, 0.7897, 0.4484], ["Tb", 0.0344, 0.6516, 0.6362], ["O", 0.7955, 0.1832, 0.7501], ["Ti", 0.4807, 0.9435, 0.7383], ["O", 0.4686, 0.2104, 0.2856], ["Tb", 0.0908, 0.204, 0.0667], ["O", 0.5989, 0.238, 0.038], ["Ti", 0.2212, 0.5062, 0.4497], ["Tb", 0.2584, 0.4357, 0.8438], ["O", 0.6585, 0.793, 0.0145], ["Tb", 0.7227, 0.6548, 0.4281], ["Tb", 0.7323, 0.0788, 0.9135], ["Tb", 0.7686, 0.0295, 0.6028], ["O", 0.0993, 0.325, 0.8955], ["O", 0.9191, 0.632, 0.4721], ["O", 0.9326, 0.3196, 0.3116], ["O", 0.5369, 0.5728, 0.3847], ["Tb", 0.07, 0.0026, 0.3758], ["O", 0.638, 0.7394, 0.2494], ["O", 0.6478, 0.4443, 0.1754], ["Ti", 0.9479, 0.2511, 0.8097], ["O", 0.5633, 0.0085, 0.61], ["O", 0.0966, 0.8082, 0.79], ["O", 0.0159, 0.3958, 0.0965], ["O", 0.0066, 0.0538, 0.1872], ["Tb", 0.5772, 0.3723, 0.3752], ["O", 0.3683, 0.3554, 0.0181], ["O", 0.8959, 0.2064, 0.9727], ["O", 0.1729, 0.5524, 0.0292], ["O", 0.3903, 0.2793, 0.7811], ["O", 0.2495, 0.3933, 0.618], ["O", 0.1119, 0.8655, 0.5202], ["O", 0.4818, 0.0217, 0.1009], ["Ti", 0.7035, 0.7467, 0.6947], ["O", 0.1389, 0.1887, 0.4528], ["O", 0.8971, 0.8091, 0.1867], ["O", 0.3331, 0.3901, 0.3871], ["O", 0.4086, 0.8181, 0.3574], ["O", 0.3326, 0.9938, 0.7993]]}, "structure_after_r2scan": {"lattice_angstrom": [[10.97, 0.028, -0.021], [0.028, 10.828, 0.005], [-0.021, 0.005, 11.034]], "sites_fractional": [["O", 0.5356, 0.38, 0.584], ["Tb", 0.1722, 0.973, 0.682], ["Tb", 0.404, 0.1501, 0.9462], ["O", 0.5449, 0.7835, 0.7678], ["O", 0.2308, 0.6464, 0.5403], ["O", 0.09, 0.5611, 0.8082], ["O", 0.4418, 0.5485, 0.1382], ["Tb", 0.4846, 0.6913, 0.9418], ["O", 0.9177, 0.2816, 0.5535], ["O", 0.6939, 0.5938, 0.6321], ["Ti", 0.0824, 0.2887, 0.574], ["O", 0.7656, 0.4425, 0.4388], ["O", 0.3719, 0.1726, 0.5195], ["O", 0.7331, 0.0174, 0.1146], ["O", 0.1762, 0.7946, 0.0484], ["Tb", 0.2895, 0.9269, 0.1527], ["O", 0.7541, 0.9173, 0.7804], ["O", 0.5531, 0.0465, 0.8563], ["Ti", 0.9211, 0.8724, 0.8039], ["O", 0.8763, 0.5618, 0.245], ["O", 0.2395, 0.0778, 0.0285], ["Tb", 0.4614, 0.9996, 0.4409], ["O", 0.9169, 0.9512, 0.9573], ["O", 0.8777, 0.0611, 0.4269], ["Ti", 0.5883, 0.1284, 0.1988], ["O", 0.6957, 0.2145, 0.5099], ["O", 0.2125, 0.2603, 0.2195], ["O", 0.3097, 0.6494, 0.8587], ["Ti", 0.5358, 0.4157, 0.053], ["Ti", 0.4575, 0.6648, 0.2725], ["Tb", 0.064, 0.6834, 0.1858], ["Ti", 0.9921, 0.4873, 0.9529], ["O", 0.6025, 0.9865, 0.295], ["O", 0.1067, 0.5133, 0.3125], ["O", 0.4423, 0.7888, 0.1183], ["O", 0.8266, 0.4773, 0.984], ["O", 0.7193, 0.8232, 0.5483], ["Tb", 0.7423, 0.381, 0.6382], ["O", 0.7126, 0.2277, 0.2729], ["O", 0.086, 0.186, 0.7064], ["O", 0.2967, 0.6199, 0.3195], ["Ti", 0.5912, 0.8727, 0.1488], ["Tb", 0.2621, 0.4529, 0.1728], ["O", 0.8727, 0.7204, 0.7396], ["Ti", 0.89, 0.9541, 0.1205], ["Ti", 0.2896, 0.2102, 0.3536], ["Tb", 0.8237, 0.3413, 0.1334], ["O", 0.9594, 0.9785, 0.6876], ["Ti", 0.9405, 0.485, 0.3802], ["Ti", 0.1589, 0.6962, 0.914], ["O", 0.1587, 0.8314, 0.298], ["Tb", 0.7753, 0.6423, 0.0889], ["O", 0.2782, 0.0421, 0.328], ["O", 0.9707, 0.6592, 0.0], ["Ti", 0.8289, 0.2202, 0.4065], ["Ti", 0.3962, 0.3021, 0.6213], ["O", 0.3284, 0.895, 0.5586], ["O", 0.065, 0.4614, 0.5211], ["O", 0.5734, 0.5129, 0.9303], ["O", 0.9097, 0.4031, 0.7736], ["Ti", 0.2564, 0.7887, 0.4438], ["Tb", 0.0391, 0.6599, 0.6302], ["O", 0.7964, 0.1861, 0.7519], ["Ti", 0.4877, 0.9474, 0.7437], ["O", 0.4683, 0.2033, 0.2928], ["Tb", 0.0903, 0.2011, 0.0682], ["O", 0.5986, 0.2387, 0.0443], ["Ti", 0.2219, 0.5039, 0.448], ["Tb", 0.2584, 0.4363, 0.8449], ["O", 0.6583, 0.797, 0.0146], ["Tb", 0.7228, 0.6571, 0.4252], ["Tb", 0.736, 0.0799, 0.9161], ["Tb", 0.7685, 0.0336, 0.6038], ["O", 0.0997, 0.3225, 0.8967], ["O", 0.92, 0.635, 0.4684], ["O", 0.9327, 0.3178, 0.3119], ["O", 0.5366, 0.5729, 0.384], ["Tb", 0.0666, 0.0013, 0.3779], ["O", 0.6365, 0.7366, 0.2464], ["O", 0.6524, 0.452, 0.1706], ["Ti", 0.9511, 0.2521, 0.8113], ["O", 0.5616, 0.0106, 0.6117], ["O", 0.097, 0.8115, 0.7905], ["O", 0.0176, 0.3989, 0.0967], ["O", 0.0074, 0.0498, 0.188], ["Tb", 0.5757, 0.3699, 0.3806], ["O", 0.3682, 0.3542, 0.0178], ["O", 0.8967, 0.2082, 0.9734], ["O", 0.1728, 0.5503, 0.0242], ["O", 0.3877, 0.2773, 0.7817], ["O", 0.2498, 0.3932, 0.6163], ["O", 0.1057, 0.8568, 0.5223], ["O", 0.483, 0.0215, 0.103], ["Ti", 0.7053, 0.7469, 0.6918], ["O", 0.137, 0.1893, 0.4538], ["O", 0.8945, 0.8063, 0.1885], ["O", 0.3339, 0.3882, 0.3858], ["O", 0.4068, 0.8188, 0.3512], ["O", 0.3365, 0.9912, 0.7956]]}, "run_times": ["r²SCAN and HSE06 on the channel's crystal in our DFT code (4 atoms): 11 s on 16 vCPUs (Intel Xeon).", "melt, quench and vibrations of the glass with PET-MAD, 6 runs (99 atoms): 1,045 to 2,031 s each on 4 vCPUs (AMD EPYC, Intel Xeon).", "r²SCAN relaxation of the glass in our DFT code, 6 runs (99 atoms): 206 to 1,854 s each on 16 vCPUs (Intel Xeon).", "levels of the glass in our DFT code, once with HSE06 and twice with dielectric-dependent PBE0, 6 runs (99 atoms): 380 to 604 s each on 16 vCPUs (Intel Xeon).", "melt and quench of the insulator on the channel with PET-MAD, 10 runs (287 atoms): 563 to 1,709 s each on 16 vCPUs (AMD EPYC, Intel Xeon).", "r²SCAN relaxation of the stack in our DFT code, 10 runs (377 atoms): 482 to 1,513 s each on 16 vCPUs (Intel Xeon)."]}